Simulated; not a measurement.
{"formula": "Ba4GeAs4", "space_group": "P4_2/nmc", "property": "relaxed structure and formation energy", "method": {"name": "r²SCAN+rVV10", "program": "dft"}, "notes": ["A learned potential took the relaxation's first steps, and DFT finished it. No distortion of lower symmetry was looked for, except any that an order of spins or orbitals brings, so the crystal may be unstable against one.", "The hull is built from a list of measured and predicted phases of these elements, in the same method. Most of those were relaxed by a learned potential and then loosely by DFT, which in a few left the potential's cell as it was.", "The formation energy is relative to bcc Ba, diamond Ge and grey As."], "caution": "Some of these results are doubtful; see the notes after them.", "structure": {"origin_choice": 2, "cell": {"a": 9.39, "c": 6.825}, "sites": [["Ba", "8g", 0.25, 0.0174, 0.5637], ["Ge", "2a", 0.75, 0.25, 0.75], ["As", "8g", 0.25, 0.5277, 0.0512]], "relaxed_in": "r²SCAN+rVV10", "before_relaxation": {"source": "a calculated one from the Alexandria database", "space_group": "P4_2/nmc", "origin_choice": 2, "cell": {"a": 9.503, "c": 6.918}, "sites": [["Ba", "8g", 0.25, 0.0165, 0.5639], ["Ge", "2a", 0.75, 0.25, 0.75], ["As", "8g", 0.25, 0.5272, 0.0503]]}}, "values": {"formation_energy_eV_per_atom": -1.181, "energy_above_hull_meV_per_atom": 29, "cohesive_energy_eV_per_atom": 3.98, "band_gap_eV": 0.42, "gap_is_direct": false, "least_direct_gap_eV": 0.47, "density_g_per_cm3": 5.09, "volume_Å3_per_atom": 33.43, "magnetic_order": "none", "dimensions_of_bonding": 3, "is_polar": false, "nearest_neighbours_Å": {"Ge–As": 2.49, "Ba–Ge": 3.3}, "neighbours": {"Ba": "1 Ge at 3.30 Å and 6 As at 3.35 to 3.52 Å [BaAs₆ octahedron, angles 71 to 100°]", "Ge": "4 As at 2.49 Å and 4 Ba at 3.30 Å [GeAs₄ tetrahedron, angles 107 to 114°]", "As": "1 Ge at 2.49 Å and 6 Ba at 3.35 to 3.52 Å"}, "lowest_mixture_of_other_formulas": [{"formula": "Ba2GeAs2", "space_group": "P2_1/c", "share_of_atoms": 0.556, "formation_energy_eV_per_atom": -1.112, "structure_is_from": "the Materials Project"}, {"formula": "Ba5As4", "space_group": "Cmce", "share_of_atoms": 0.25, "formation_energy_eV_per_atom": -1.375, "structure_is_by_analogy": true}, {"formula": "Ba3As4", "space_group": "Fdd2", "share_of_atoms": 0.194, "formation_energy_eV_per_atom": -1.213, "structure_is_by_analogy": true}], "energy_above_that_mixture_meV_per_atom": 16}, "measured": ["Measured on Ba4GeAs4 (P-43n): density 5.04 g/cm³ (single crystal, measured density).", "Measured on Ba4GeAs4 (P-43n): volume 33.56 Å³/atom (diffraction)."], "notes_on_the_results": {"notes": ["With a gap as narrow as this crystal's, r²SCAN+rVV10 can put the wrong valley lowest, as it does in Ge.", "Through its 6 As, Ba shares a face with 1 Ge, edges with 12 Ba, and corners with 6 Ba (Ba–As–Ba 164 to 166°) and 3 Ge. Through its 4 As, Ge shares faces with 4 Ba, and corners with 12 Ba.", "The crystal lies 29 meV per atom above another structure of this formula, a measured one (COD 1536005) in space group P-43n. That structure has a formation energy of −1.210 eV per atom and 33.4 Å³ per atom, and is listed with 72 atoms in its primitive cell. On its own mesh of k-points, that structure's gap is 1.1 eV in r²SCAN+rVV10.", "No moments survive from a start with parallel spins.", "The band gap is indirect, from Γ to a point near k = (0, 0, 0.2). At their nearest, the two edges' k-points lie 0.18 Å⁻¹ apart. The least direct gap lies at a point near k = (0, 0, 0.17). Here k is in the reciprocal axes of the conventional cell.", "In r²SCAN+rVV10, a gap as narrow as this crystal's is often half the real one, or less."], "on_the_method": {"known_error": "On compounds with a large volume per atom in our tests, it missed measured formation enthalpies by 0.06 eV per atom and volumes by 1.7% on average. Its competing phases and elements may have used any of our builds. Put on one zero, their energies agreed within 0.13 meV per atom in nine of ten, but about one magnetic run in fifty ended in another state."}}, "run_times": {"relaxation_and_ground_state": ["The learned potential PET-MAD, first guess at the structure, which DFT may not use (18 atoms): 10 s on 4 vCPUs (AMD EPYC).", "r²SCAN+rVV10 single point, 2 runs (18 atoms): 26 s (16 k-points, spin-polarised) and 26 s (72 k-points) on 4 vCPUs.", "r²SCAN+rVV10 relaxation (18 atoms, 45 k-points, 5 steps): 12 s on 16 vCPUs (AMD EPYC).", "r²SCAN+rVV10 single point with band energies, 2 runs (18 atoms, 54 k-points): 10 s (bands at 10 k-points) and 17 s (bands at 44 k-points) on 16 vCPUs (AMD EPYC).", "Together these used 15 vCPU-minutes."]}}